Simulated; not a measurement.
{"formula": "C12H10CuN4O4", "space_group": "P2_1/c", "property": "Bader charges", "method": {"name": "r²SCAN+rVV10, with Bader's analysis of the density", "program": "our DFT code", "known_error": "In our tests on over 100 crystals, our DFT code's and VASP's mean charges of an element differed by 0.01 e in the median, and by about 0.3 e at most, in perchlorates, where our DFT code's match a calculation with all the electrons."}, "notes": ["Sites are numbered by element in the order of the structure's list, and are given only where an element's atoms differ by 0.05 e or more.", "A Bader charge is not an oxidation state: in a salt it's usually smaller, and in an alloy it also counts how the atoms share the space.", "Our own script averages the atoms' charges, and gives any maximum of the density on a bond between two like atoms of a non-metal or metalloid to those atoms.", "The remaining notes are on the crystal's structure and ground state.", "Without a U, the gap in r²SCAN+rVV10 of a compound with moments on an open d shell can be several times too narrow.", "r²SCAN+rVV10 can choose the wrong magnetic order, or give one to a crystal that really has none."], "caution": "The crystal's structure or ground state is in some doubt; see the notes after the results.", "structure": {"cell": {"a": 8.054, "b": 5.754, "c": 12.986, "beta": 96.42}, "sites": [["Cu", "2a", 0, 0, 0], ["C", "4e", 0.1803, 0.1209, 0.7037], ["C", "4e", 0.2391, 0.0749, 0.6091], ["C", "4e", 0.2393, 0.1832, 0.2587], ["C", "4e", 0.3561, 0.2181, 0.5693], ["C", "4e", 0.3553, 0.0374, 0.2203], ["C", "4e", 0.4144, 0.0887, 0.126], ["O", "4e", 0.051, 0.7386, 0.0867], ["O", "4e", 0.1695, 0.6321, 0.426], ["N", "4e", 0.1759, 0.6244, 0.0523], ["N", "4e", 0.2395, 0.6862, 0.9703], ["H", "4e", 0.091, 0.0059, 0.7335], ["H", "4e", 0.1929, 0.1449, 0.332], ["H", "4e", 0.4006, 0.1769, 0.4959], ["H", "4e", 0.3995, 0.6156, 0.7636], ["H", "4e", 0.5083, -0.0209, 0.0971]], "relaxed_in": "r²SCAN+rVV10", "starting_structure": "a measured one from the Crystallography Open Database"}, "values": {"mean_charges_e": {"Cu": 1.17, "C": 0.03, "O": -0.63, "N": 0.02, "H": 0.09}, "charges_of_unlike_sites_e": {"C1": 0.01, "C2": 0.26, "C3": -0.02, "C4": 0.0, "C5": -0.04, "C6": -0.03, "N1": -0.17, "N2": 0.21, "H1": 0.12, "H2": 0.09, "H3": 0.09, "H4": 0.08, "H5": 0.07}, "mean_basin_volumes_Å3": {"Cu": 11.7, "C": 10.8, "O": 14.2, "N": 9.9, "H": 6.0}}, "ground_state": {"method": "r²SCAN+rVV10", "program": "our DFT code", "energy_above_hull_meV_per_atom": 466, "magnetic_order": "ferromagnetic", "kind_of_order_is_decided_in_this_method": false}, "notes_on_the_results": {"notes": ["The remaining notes are on the crystal's structure and ground state.", "Its volume ends 6% smaller than in the measured structure from which it began. The calculation leaves out thermal and zero-point expansion.", "The magnetic order is undecided, since the lowest states are too close to rank with confidence."]}, "run_times": {"this_property": ["Our DFT code, r²SCAN+rVV10 single point with Bader charges (62 atoms, 72 k-points, spin-polarised): 1.8 min on 16 vCPUs (Intel Xeon)."]}}